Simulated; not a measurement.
{"formula": "Rb4At3Br", "space_group": "Cmmm", "property": "refractive index and optical absorption", "method": {"name": "r²SCAN with spin–orbit coupling, by independent particles, with the shift that would give HSE06's gap without the coupling, and without excitons, local fields or phonons", "program": "dft", "known_error": "In our tests it missed 15 measured gaps of compounds of Tl, Pb or Bi by 0.4 eV on average, mostly too low, and eight refractive indices were 4% too high."}, "notes": ["Each transition is smeared by 0.1 eV, which limits how well an onset is placed.", "The onsets rest on HSE06's gap, which is too narrow in such halides, and leave out excitons, which lower a real edge and so take back part of that error. In our tests on five, that gap lay from 1.5 eV under the measured edge of absorption to 0.3 above it.", "The remaining notes are on the crystal's structure and ground state.", "Nearly all the compounds of At from which the hull is built are copies of like elements' compounds, so a missing competing phase is likelier than usual.", "Spin–orbit coupling, left out unless a result names it, is strong in At. In our r²SCAN tests it raised four astatides' formation energies by 0.2 eV per At atom, lowered KAtF₄'s by as much, and narrowed the astatides' gaps by up to 0.9 eV.", "The gap in r²SCAN+rVV10 is typically 20 to 30% too narrow, by our tests.", "With spin–orbit coupling a gap in r²SCAN+rVV10 is usually too narrow, so it needn't be nearer the real one than the gap without."], "values": {"refractive_index_at_long_wavelengths": 1.74, "electronic_permittivity": 3.04, "refractive_index_at_589_nm": 1.8, "refractive_index_at_589_nm_by_polarisation": {"along a": 1.81, "along b": 1.8, "along c": 1.8}, "birefringence_at_long_wavelengths": 0.002, "birefringence_at_589_nm": 0.003, "abbe_number": 16, "onset_of_direct_absorption_at_1_per_μm_eV": 3.27, "onset_above_band_gap_eV": 0.07, "onset_of_direct_absorption_at_10_per_μm_eV": 4.7, "direct_absorption_at_589_nm_per_μm": 0, "efficiency_of_an_ideal_solar_cell_0.5_μm_thick_by_direct_absorption_percent": 2.4}, "structure": {"cell": {"a": 10.374, "b": 14.642, "c": 5.168}, "sites": [["Rb", "4g", 0.234, 0, 0], ["Rb", "4j", 0, 0.2412, 0.5], ["At", "2c", 0.5, 0, 0.5], ["At", "4e", 0.25, 0.25, 0], ["Br", "2d", 0, 0, 0.5]], "relaxed_in": "r²SCAN+rVV10", "starting_structure": "a guess, made by putting other elements into another crystal's structure, with its cell estimated from like compounds, by learned potentials and a fit to DFT's volumes"}, "ground_state": {"method": "r²SCAN+rVV10", "program": "dft", "energy_above_hull_meV_per_atom": 14, "magnetic_order": "none"}, "notes_on_the_results": {"notes": ["Every transition is moved up by 0.34 eV, which without the coupling would make the least direct gap 3.97 eV, as in HSE06. The coupling narrows r²SCAN's least direct gap by 0.77 eV, to 2.85 eV, which the shift makes 3.20 eV. It narrows r²SCAN's band gap by 0.77 eV, and the same change turns the 3.97 eV in HSE06 into 3.20 eV.", "Some polarisation reaches 1 per μm at 3.23 eV, and at 3.33 eV all of them do, a spread of 0.10 eV. By axis, it is first reached at 3.33 eV along a, 3.27 eV along b and 3.23 eV along c.", "Up to 10 eV, the mean ε₂, smoothed by 0.1 eV, has peaks of 3.8 at 6.0 eV and 3.8 at 7.8 eV.", "Sunlight (AM1.5G) offers 1.1 mA/cm² above the band gap of 3.20 eV, of which a film 500 nm thick on a mirror, with no reflection at its front, absorbs 0.9. With only the radiative loss of a perfect absorber with that gap, a film's efficiency would be 2.4%.", "Without the coupling, by the same functional and shift, absorption would reach 1 per μm at 4.04 eV, which is 0.07 eV above its band gap of 3.97 eV; the spread between polarisations would be 0.12 eV; the index at 589 nm would be 1.79; the Abbe number would be 22.3; a film's efficiency would be 0.0%."]}, "run_times": {"this_property": ["r²SCAN single point, 2 runs (8 atoms): 13 s (32 k-points) and 23 s (120 k-points) on 4 vCPUs (Intel Xeon).", "r²SCAN single point with band energies, 2 runs (8 atoms, 32 k-points): 15 s (bands at 4 k-points) and 26 s (bands at 33 k-points) on 4 vCPUs (Intel Xeon).", "HSE06 single point (8 atoms, 16 k-points): 15 s on 16 vCPUs (Intel Xeon).", "r²SCAN+SOC single point with band energies (8 atoms, 32 k-points, with a search for the band edges over many further k-points): 79 s on 16 vCPUs (AMD EPYC).", "r²SCAN+SOC single point with independent-particle optics (8 atoms, 54 k-points, 1,458-point k-mesh for the optics, 128 empty bands): 40 min on 16 vCPUs (Intel Xeon).", "r²SCAN single point with independent-particle optics (8 atoms, 54 k-points, 1,458-point k-mesh for the optics, 64 empty bands): 2.5 min on 16 vCPUs (Intel Xeon).", "r²SCAN single point with independent-particle optics (8 atoms, 54 k-points, 64 empty bands, k·p interpolation between the k-points): 6.8 min on 4 vCPUs (Intel Xeon).", "Together these used 12 vCPU-hours."]}}